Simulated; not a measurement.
{"formula": "Y3IrC4", "space_group": "C2/m", "property": "relaxed structure and formation energy", "method": {"name": "r²SCAN", "program": "dft", "known_error": "On alloys and other crystals with few anions or none in our tests, it missed measured formation enthalpies by 0.05 eV per atom and volumes by 1.5% on average. Its competing phases and elements may have used any of our builds. Put on one zero, their energies agreed within 0.13 meV per atom in nine of ten, but about one magnetic run in fifty ended in another state."}, "notes": ["A learned potential took the relaxation's first steps, and DFT finished it. No distortion of lower symmetry was looked for, except any that an order of spins or orbitals brings, so the crystal may be unstable against one.", "The values with spin–orbit coupling rest on a further run, with no atom moved. All the others leave it out.", "The hull is built from a list of measured and predicted phases of these elements, in the same method. Most of those were relaxed by a learned potential and then loosely by DFT, which in a few left the potential's cell as it was.", "In our tests the cohesive energies of 22 transition metals missed by 0.4 eV per atom on average, and a compound carries its elements' errors in proportion.", "The states at the Fermi level are averaged over about 0.1 eV.", "A label such as Y1 counts that element's sites, in the structure's order.", "The formation energy is relative to hcp Y (ferromagnetic in r²SCAN, unlike the real metal; the moments lower that metal by about 40 meV per Y atom), fcc Ir and graphite."], "structure": {"cell": {"a": 16.352, "b": 3.619, "c": 4.246, "beta": 100.47}, "sites": [["Y", "2a", 0, 0, 0], ["Y", "4i", 0.1772, 0, 0.7034], ["Ir", "2d", 0, 0.5, 0.5], ["C", "4i", 0.3251, 0, 0.7818], ["C", "4i", 0.3978, 0, 0.6777]], "relaxed_in": "r²SCAN", "before_relaxation": {"source": "a calculated one from the Alexandria database", "space_group": "C2/m", "cell": {"a": 16.422, "b": 3.619, "c": 4.291, "beta": 100.62}, "sites": [["Y", "2a", 0, 0, 0], ["Y", "4i", 0.1772, 0, 0.7044], ["Ir", "2d", 0, 0.5, 0.5], ["C", "4i", 0.3254, 0, 0.7838], ["C", "4i", 0.3976, 0, 0.6785]]}}, "values": {"formation_energy_eV_per_atom": -0.436, "energy_above_hull_meV_per_atom": 104, "cohesive_energy_eV_per_atom": 6.68, "band_gap_eV": 0.0, "states_at_fermi_level_per_eV_per_atom": 0.24, "unenhanced_sommerfeld_coefficient_mJ_per_K2_per_mol_of_atoms": 0.57, "density_g_per_cm3": 6.81, "volume_Å3_per_atom": 15.44, "magnetic_order": "none", "formation_energy_with_spin_orbit_eV_per_atom": -0.431, "band_gap_with_spin_orbit_eV": 0.0, "states_at_fermi_level_with_spin_orbit_per_eV_per_atom": 0.24, "dimensions_of_bonding": 3, "is_polar": false, "nearest_neighbours_Å": {"C–C": 1.34, "Ir–C": 1.95, "Y–C": 2.38}, "neighbours": {"Y1": "4 C at 2.67 Å, 4 Ir at 2.79 Å and 2 Y at 3.36 Å [4 more C at 3.37 Å]", "Y2": "7 C at 2.38 to 2.84 Å, 8 Y at 3.36 to 3.76 Å and 2 Ir at 3.39 Å", "Ir": "2 C at 1.95 Å (180° apart) and 8 Y (4 at 2.79 and 4 at 3.39 Å)", "C1": "1 C at 1.34 Å and 5 Y (1 at 2.38, 2 at 2.74 and 2 at 2.84 Å)", "C2": "1 C at 1.34 Å, 1 Ir at 1.95 Å (C–C–Ir 177°) and 4 Y (2 at 2.58 and 2 at 2.67 Å)"}, "shortest_distances_of_other_pairs_Å": {"Ir–Ir": 3.62}, "lowest_mixture_of_other_formulas": [{"formula": "Y4C7", "space_group": "P2_1/c", "share_of_atoms": 0.786, "formation_energy_eV_per_atom": -0.451, "structure_is_from": "the Materials Project"}, {"formula": "YIr2", "space_group": "Fd-3m", "share_of_atoms": 0.139, "formation_energy_eV_per_atom": -0.872, "structure_is_from": "the Materials Project"}, {"formula": "Y4Ir3", "space_group": "R-3m", "share_of_atoms": 0.075, "formation_energy_eV_per_atom": -0.859, "structure_is_from": "Alexandria"}], "energy_above_that_mixture_meV_per_atom": 104}, "notes_on_the_results": {"notes": ["Through its 4 C, Y1 shares edges with 4 Y, and corners with 4 Y (Y–C–Y 168°). Through its 7 C, Y2 shares faces with 2 Y, edges with 7 Y, and corners with 6 Y. That count leaves out Ir.", "Another structure of this formula, one built by analogy with a form of Sc₃IrC₄, in space group Immm, lies 25 meV per atom below the crystal. That structure has a formation energy of −0.461 eV per atom and 13.9 Å³ per atom, and is listed with 8 atoms in its primitive cell. On its own mesh of k-points, that structure's gap is zero in r²SCAN.", "No lower state came from starting with parallel spins.", "Its electrons could fill whole bands, but these overlap the next by at least 0.84 eV."]}, "run_times": {"relaxation_and_ground_state": ["The learned potential PET-MAD, first guess at the structure, which DFT may not use (8 atoms): 9 s on 4 vCPUs (AMD EPYC).", "r²SCAN single point, 4 runs (8 atoms): from 13 s (80 k-points, spin-polarised) to 18 s (280 k-points, spin-polarised, light settings) on 4 vCPUs (Intel Xeon), summing to 61 s.", "r²SCAN single point (8 atoms, 720 k-points): 8 s on 16 vCPUs (Intel Xeon).", "r²SCAN relaxation (8 atoms, 320 k-points, 6 steps): 10 s on 16 vCPUs (Intel Xeon).", "r²SCAN single point with band energies, 2 runs (8 atoms, 405 k-points): 8 s (bands at 477 k-points) and 27 s (bands at 1,880 k-points) on 16 vCPUs (Intel Xeon).", "r²SCAN single point with band energies, 2 runs (8 atoms, 405 k-points): 16 s (bands at 26 k-points) and 17 s (bands at 11 k-points) on 4 vCPUs (Intel Xeon).", "r²SCAN single point with density of states (8 atoms, 189 k-points, 1,512-point k-mesh for the density of states): 4 s on 16 vCPUs (AMD EPYC).", "r²SCAN+SOC single point with density of states (8 atoms, 189 k-points, 1,512-point k-mesh for the density of states): 16 s on 16 vCPUs (Intel Xeon).", "Together these used 26 vCPU-minutes."]}}